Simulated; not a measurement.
{"film": "Ni", "face": "Ni(111)", "precursor": "Ni(dmap)2", "co_reactants": ["CH3CH(CH3)OH"], "abbreviations": {"Hdmap": "1-dimethylamino-2-propanol, C5H13NO", "dmap": "1-dimethylamino-2-propoxide, C5H12NO"}, "about": "A calculated cycle of thermal atomic layer deposition (ALD), in growth on one face of the film itself, so it says nothing of nucleation on another material. Its values are calculated, and use a measurement only where they say so. The precursor and the process may never have been tried, and volatility wasn't calculated. * marks an adsorbed species, (g) a gas and (s) a solid. Formulas show which atoms are joined, and no multiple bonds.", "caveat": "In rev-vdW-DF2's tests of this slab with Cl, CO and an adatom, a finer k-mesh than the energies' moved an energy of adsorption by up to 0.01 eV (0.8%), a wider cell (where the site was the same) by 0.007 eV (0.4%), and more held layers by 0.01 eV (0.6%), where the percentages are of those energies' mean size. r²SCAN+rVV10 makes the clean slab a stronger magnet than rev-vdW-DF2 does (0.81 μB an atom against 0.65), and can stand apart on it: counted from CH₄ and H₂, it puts a C atom 0.48 eV higher, against at most 0.13 on the pure metals without spin.", "series": ["Thermal ALD on Ni(111) with CH3CH(CH3)OH, in which the metal's precursor changes", "Thermal ALD on Ni(111) from Ni(dmap)2, in which the co-reactant changes", "Thermal ALD from Ni(dmap)2 and CH3CH(CH3)OH, in which the film or its face changes"], "conditions": "Ni(dmap)2 at 10 Pa for 2 s, then CH3CH(CH3)OH at 100 Pa for 10 s, each followed by 5 s in vacuum.", "method": {"slab": "The slab was cut from the crystal at rev-vdW-DF2's lattice (a = 3.497 Å), and is 6.1 Å thick, with its lowest 50% of atoms held. It's a magnet in rev-vdW-DF2, with up to 0.7 μB on an atom, and the learned potentials that proposed its structures take no spin.", "dft": "Plane-wave PAW DFT in our DFT code. Each adsorbed fragment and each step was calculated alone on a slab about 11 to 14 Å wide. Learned potentials proposed poses and paths, and rev-vdW-DF2 gave the structures and the adsorbates' harmonic vibrations. r²SCAN+rVV10, optB88-vdW and RPBE are single points on those. optB88-vdW is close kin to rev-vdW-DF2, so their agreement shows little. RPBE has no dispersion, and can leave a molecule unbound on those structures, which acts as a false barrier to its landing, so its kinetics means little for bulky precursors.", "network": "The steps were listed by rule: the loss of each ligand, the scissions of small fragments, chosen transfers of H and of ligands, and the ways to volatile products. A step outside that list may be faster. A metal complex or silane that any of our cycles doses is taken only in the pose in which it lands, even where a step makes it on the face. Some have a form that is lower by 0.2 to about 2 eV, so such a step can be far too slow. A larger ligand breaks down only by the one or two routes that a rough search with the learned potential PET-MAD found easiest, and takes H in one order. That choice matters: for one Ru precursor, adding other cycles' carbon fragments cut the growth 7 to 600 times, and the precursor's own deposition thousands of times.", "rates": "Harmonic transition-state theory, on the adsorbates' own modes less a saddle's lowest, with those under 50 cm⁻¹ raised to that, and ideal gases with their full entropy. There's no tunnelling, and equivalent paths count once. Diffusion and a molecule's landing in its adsorbed state are assumed to have no barrier. An atom joins or leaves a solid, with no barrier, as a bare adatom. On a flat face a lone one usually lies well above the solid, so the last ligand may leave more easily at a real step or island. A metal atom can also do so with one of the face's O, as at a kink, and in a further run with one halogen. Either can give etching, which may or may not be real. Where DFT's layers of a compound film's own elements, or of Al or Zn, gather into islands, atoms also pass straight between those and the solids, which can speed etching as well as growth, though a step's values are a lone adatom's. Other atoms first have to leave theirs.", "simulation": "Our own mean-field rate equations, with 15 sites a nm² and nothing fitted to measurements, ran from the clean face for up to 100 cycles. Residues can go on building up for thousands, so even a growth that isn't marked as still changing may later fall, or stop. By-products never return, one with a metal, Si or B but no C or H leaves no faster than its vapour pressure in that functional allows (where it isn't also a reactant, and the calculated solids and 100 Pa of O2 can make it up; RPBE's is often many powers of ten above the others', and can give false etching), and the face keeps its structure. In a cycle, residues stay on top and block the face, and a solid that their chemical potentials favour is only noted. The precursor was also run by itself, on the steps that all its cycles on this face share, and once more with its metal's carbides, nitrides, oxides and phosphides free to grow and one atomic layer of the film within reach. Any carbon of its own can also become graphite, with no barrier, in a third such run, and in no other. In those three its own O, and its N except on a nitride, are crowded as its other fragments are. No other solid has a surface of its own, so the model can miss the growth of an oxide that ends a real window. The cycles ended sooner only where they repeated exactly, or were very slow to integrate. Any others are marked as still changing if their deposit varied by over 5% plus 0.005 atoms a nm² in the last 30, unless they swing. A swing's mean can depend on the time steps. Bare foreign adatoms that are under 1e-20 a site name no solid, unless the face also holds islands of them, or bare carbon chains.", "crowding": "A fragment's binding weakens as in DFT's layers of it, or of one with the same two or more atoms other than H, and steeply beyond the densest, which a small cell can make too sharp for a large ligand. Any other, and NH3, is raised by the layer's spreading pressure times its van der Waals footprint, and if it's volatile by at most its binding. Any attraction in DFT's layers is left out, unless single atoms gather into islands. A gas with a calculated vapour pressure counts as volatile above 1e-4 Pa, a sharp switch that can itself start or stop the growth. Only this cycle's own layers lend their curves, so another cycle on this face may crowd the same fragment differently. A molecule that may lie on top of the layer takes almost no room, so one that evaporates slowly can pile up past a layer. A metal complex's saddle is raised as its reactants are, and any other by the mean of its two sides. There are no hydrogen bonds between unlike species, so NH3 and H2O are hindered too much. In 5678 of our rev-vdW-DF2 calculations of a fragment or a saddle in a layer of another, made after this rule was chosen, the mean rise was 0.52 eV, and 0.80 eV by this rule, whose mean error was 0.50 eV (77% of the rises' mean size). 40% of those layers were of O, CO, Cl or F, and 75% on pure metals. A full layer can jam, since a step's products need their whole size in it, which can give a false lack of growth. Growth can be very sensitive to those sizes: making one residue 7% smaller cut one cycle's a hundredfold, and giving fragments that differ only in H their own sizes, in place of one, moved some onsets by over 200 K, in several functionals alike. The model also assumes that H crowds only H, that bare metal atoms crowd only each other, that a co-reactant's own O, N, halogen, Si, B, Al or Zn species crowd only each other (but for O beside a halide or oxide precursor), and that all the rest crowd each other. In DFT's layers those groups do crowd each other. The assumption stands in for a real layer's defects and for reactions on top of it, so the groups' amounts can add up to more than a real face holds. One further run has a single group. Where a layer was calculated in two cells, and its lone fragment binds more strongly in the wider one than in the narrower, that gain is left out, as is any smaller repulsion."}, "checks_against_measurements": ["This model missed our pass mark against published processes (70% of each outcome right, and temperatures within 50 K, better than guessing their median and 75% in order). So did an earlier version, whose cases guided its changes. It ran at its own doses, on flat faces, and is fitted to no case, but wasn't built blind to any. Growth counted, self-limited or not, at any temperature that the paper tried, unless one foreign solid stayed favoured. The figures are rev-vdW-DF2's. Its new cases are too few for a pass. Of 6 processes that grew the metal, it grew it in 3, but all of those are just old cases with one more dose. In 6 that grew an oxide or a nitride, it grew no metal, but nothing else either. For 7 precursors, its temperatures of decomposition were a mean 219 K from the published ones (42% of the absolute temperature; +162 K with its sign), or 120 K (23%; +40 K) if their carbon can become graphite, against 85 K for guessing their median. Many of the published ones are only upper bounds, and one is disputed. On the old cases, which are no test of the changes, it grew the metal in 19 of the 24 that did (RPBE in 4, and rev-vdW-DF2 in 2 if every adsorbate crowds every other), and wrongly in 3 of the 11 that didn't. It was off by 78 K (16%; +58 K) in 18 lowest reported temperatures of growth, against 47 K for guessing, and by 267 K (50%; +255 K) in 8 of decomposition, or 126 K (24%; +37 K) with graphite, against 86 K. Temperatures outside 50 to 650 °C count as those ends, and without graphite 9 of the 15 precursors didn't decompose below 650 °C. Most of the processes that grew the metal burn the ligands of Ru, Rh or Ir, and none confirms the model's growth from a chloride, or of a silicide or an aluminide.", "The model also missed our pass mark on published processes for Co, Cu, Ni, Pt, W and four nitrides, with no silicide or aluminide among them. They were listed beforehand, but the model was then changed after runs on closely related cycles, and a few weren't calculated. In rev-vdW-DF2 it grew the metal in 13 of 15 that did (7 if every adsorbate crowds every other, and 4 in RPBE), though two of those were only a Cu precursor's own decomposition. The count stayed at 13 until more of nitrogen's steps were added, which made it 14, but that came after these results had been seen, so the gain is no test. It grew the metal in just 2 of 12 more that had been set aside as poorer tests. It grew a conducting nitride in 2 of 10 that did, and only from 450 °C. Of 28 that gave an oxide, another nitride or nothing, it wrongly grew the conductor in 11 (4 with that crowding), and nothing in 14. With O₂ or O₃ as the only co-reactant, all 12 processes of Co, Cu, Ni and W really gave oxides, but it gave the metal in 7. It was off by a mean 122 K (23% of the absolute temperature; +89 K with its sign) in 11 lowest reported temperatures of growth, most of all on the nitrides, against 79 K for guessing their median. In 11 temperatures of decomposition, many only bounds and none on Cu or Ni, it was off by 264 K (51%; +264 K), or 135 K (26%; +84 K) with graphite, against 66 K. Those figures count as 650 °C the 2 that didn't grow below that, and the 7 that didn't decompose (1 with graphite).", "Against the tabulated enthalpies of 26 whole reactions of 12 precursors (halides, carbonyls and RuO₄), for each molecule of precursor, the mean absolute error was 1.57 eV (47% of the mean size) in rev-vdW-DF2, 1.59 (47%) in r²SCAN+rVV10, 1.94 (57%) in optB88-vdW and 1.76 (52%) in RPBE. Every one was too far uphill in every method, so the methods' spread doesn't show this error. VASP repeated three of them in all but RPBE, and was a further 0.05 to 0.36 eV uphill (2% to 13% of the error). In rev-vdW-DF2, 93 differences between them of over 0.3 eV (5.1 on average) were 15% off, and 95% had the right sign. So rev-vdW-DF2 missed our pass mark (0.5 eV and 15%). For 3 that burn two precursors' ligands, the mean absolute error was 5.53 eV (8.9% of the mean size) in rev-vdW-DF2, 4.46 (7.1%) in r²SCAN+rVV10, 5.67 (9.1%) in optB88-vdW and 4.88 (7.8%) in RPBE. So rev-vdW-DF2 missed our pass mark (the same).", "Against 15 barriers of small molecules on Ru, Rh, Ir and NiAl, derived from measurements (three are those of functionals that match molecular beams, one of them RPBE), the mean absolute error was 0.41 eV (46% of the mean size) in rev-vdW-DF2, 0.50 (55%) in r²SCAN+rVV10, 0.35 (39%) in optB88-vdW and 0.16 (18%) in RPBE. On average rev-vdW-DF2 put the 7 from the gas 0.56 eV (77%) too low, the 5 splittings on the surface 0.29 eV (31%) too low and the 3 recombinations 0.28 eV (22%) too high. In rev-vdW-DF2, 29 differences between them of over 0.2 eV (0.87 on average) were 58% off, and 86% had the right sign. So rev-vdW-DF2 missed our pass mark (0.2 eV and 25%, with differences under 50% off and 85% right in sign). RPBE met it. Trends between faces are barely tested. No measured case had a halogen, a precursor or a large ligand, or was on Mo or a silicide.", "Against 9 binding energies of H, O and small molecules on Ru, Rh and Ir, derived from measurements, the mean absolute error was 0.33 eV (29% of the mean size) in rev-vdW-DF2, 0.49 (43%) in r²SCAN+rVV10, 0.33 (29%) in optB88-vdW and 0.29 (25%) in RPBE. In rev-vdW-DF2, all of them were too strong. RPBE's error is mostly that of NH₃ and two alkanes, which it binds too weakly or not at all. In rev-vdW-DF2, 7 differences between them of over 0.2 eV (0.61 on average) were 25% off, and 100% had the right sign. So rev-vdW-DF2 missed our pass mark (0.2 eV and 25%, with differences under 50% off and 85% right in sign). Trends between faces are barely tested. No measured case had a halogen, a precursor or a large ligand, or was on Mo or a compound."], "this_network": {"fragments": 85, "steps": {"with a saddle": 130, "with no saddle on their lowest proposed path": 2}, "layers": 17}, "how_steps_are_given": "Each functional's list is the reaction energy and the barrier (electronic, in eV), and log10 of the rate constant per second at 200, 300 and 400 °C. All are for the bare face, and count from reactants that lie apart, so crowding changes them. A rate is the constant times each reactant's coverage, and a landing's is for one site at its dose's pressure. The bonds and the prefactor are rev-vdW-DF2's, and the prefactor goes with the electronic barrier at 300 °C. The lists of fastest steps rank only scissions, chosen transfers and desorption, and not additions or most other reverse steps, which may be faster.", "cycle": {"simulation": "rev-vdW-DF2's at 400 °C", "outcome": "no growth of Ni, with solid C favoured; the precursor by itself deposits more if its residues can form Ni3C (which is unstable to its elements at 300 °C, and so stands for an impure film)", "route": "A closed route for one unit of film, which doesn't run at any useful rate. It's pieced together from the commonest steps in any of that simulation's cycles, with a preference for taking up a co-reactant and for ordinary by-products.", "net": {"reaction": "Ni(dmap)2(g) + CH3CH(CH3)OH(g) → Ni(s) + CH3C(CH3)O(g) + 2 HCN(g) + 2 CO(g) + 6 CH4(g)", "electronic energy, and free energy at 200, 300 and 400 °C with each gas at 1 bar, in eV": {"rev-vdW-DF2": [2.84, -5.01, -6.45, -7.88], "r²SCAN+rVV10": [3.35, -4.5, -5.95, -7.38], "optB88-vdW": [2.59, -5.26, -6.7, -8.13], "RPBE": [-0.15, -8.0, -9.45, -10.88]}, "agreement": "The functionals agree on the sign at 300 °C, where they differ by up to 3.50 eV, or 49% of its mean size.", "by_other_methods": {"about": "Enthalpy at 298 K, partly from measurement. The gases and the solid's free atoms are in each method, in Gaussians, with rev-vdW-DF2's vibrations. The atoms condense by their elements' measured enthalpies of sublimation (CRC Handbook, 2000), and a compound forms from its elements in rev-vdW-DF2. It has no spin–orbit coupling, whose lowering of a heavy atom would put deposition further downhill. No rate or simulation uses it. Against the tabulated enthalpies of 12 reductions of gaseous halides and oxides by H₂, the mean absolute error was 0.46 eV (20% of the mean size) in ωB97M-V, 0.55 (23%) in ωB97M(2) and 0.35 (15%) in CCSD(T). So ωB97M-V missed our pass mark (0.5 eV and 15%). On the 26 reactions by which the slabs' methods were checked, the mean absolute error was 0.72 eV (21% of the mean size) in ωB97M-V, 0.85 (25%) in ωB97M(2) and 0.32 (9.4%) in CCSD(T). On the 3 that burn ligands, the mean absolute error was 1.68 eV (2.7% of the mean size) in ωB97M-V, 1.68 (2.7%) in ωB97M(2) and 0.32 (2.1%) in CCSD(T) (on the 1 that gave a value). No scored case had Rh or Ir. The double hybrid ωB97M(2) can break down on Ni and Co complexes: it gives 4.0 eV for Ni(CO)4 → Ni + 4 CO, over twice CCSD(T)'s 1.9. No scored case had Co.", "enthalpy_at_25_°C_eV": {"CCSD(T)": 1.48, "ωB97M-V": 1.07, "ωB97M(2)": 1.79}}}, "doses": [{"dose": "Ni(dmap)2", "sum": "Ni(dmap)2(g) + 2 CHC* → Ni(s) + 2 HCN(g) + 2 CO(g) + 6 CH4(g) + 2 C2*", "steps": [{"step": "Ni(dmap)2(g) → Ni(dmap)2*", "rev-vdW-DF2": [-2.28, 0.0, 3.7, 3.7, 3.6], "r²SCAN+rVV10": [-2.98, 0.0, 3.7, 3.7, 3.6], "optB88-vdW": [-2.53, 0.0, 3.7, 3.7, 3.6], "RPBE": [0.22, 0.22, -3.9, -3.4, -3.0]}, {"step": "Ni(dmap)2* → Ni(CH3N(CH2)CH2CH(CH3)O)(dmap)* + H*", "rev-vdW-DF2": [-0.37, 0.81, 5.6, 6.8, 7.7], "r²SCAN+rVV10": [-0.42, 0.89, 4.8, 6.2, 7.2], "optB88-vdW": [-0.21, 0.92, 4.5, 5.9, 6.9], "RPBE": [0.2, 1.14, 2.1, 4.0, 5.3], "bonds_at_the_saddle": "C–H 1.53 Å", "log10_prefactor": 14.0}, {"step": "Ni(CH3N(CH2)CH2CH(CH3)O)(dmap)* → Ni(dmap)* + CH3N(CH2)CH2CH(CH3)O*", "rev-vdW-DF2": [-0.05, 0.74, 5.1, 6.5, 7.4], "r²SCAN+rVV10": [-0.04, 0.66, 5.9, 7.1, 8.0], "optB88-vdW": [-0.06, 0.74, 5.1, 6.5, 7.4], "RPBE": [-0.49, 0.65, 6.0, 7.2, 8.1], "bonds_at_the_saddle": "Ni–O 3.00 Å", "log10_prefactor": 12.9}, {"step": "Ni(dmap)* → Ni* + dmap*", "note": "Its lowest proposed path had no saddle. Any further barrier is the height of a pose on that path over the lowest one.", "rev-vdW-DF2": [0.31, 6.1, 7.0, 7.7], "r²SCAN+rVV10": [0.21, 0.36, 8.0, 8.6, 9.0], "optB88-vdW": [0.31, 0.56, 5.9, 6.9, 7.6], "RPBE": [0.78, 1.17, -0.6, 1.5, 3.0], "log10_prefactor": 11.8}, {"step": "dmap* → CH3N(CH2)CH2CH(CH3)O* + H*", "rev-vdW-DF2": [0.04, 0.88, 5.1, 6.4, 7.4], "r²SCAN+rVV10": [0.11, 0.9, 4.9, 6.3, 7.3], "optB88-vdW": [0.13, 0.99, 3.9, 5.5, 6.6], "RPBE": [0.28, 1.08, 2.9, 4.6, 5.9], "bonds_at_the_saddle": "C–H 1.53 Å", "log10_prefactor": 14.2}, {"step": "CH3N(CH2)CH2CH(CH3)O* → CH3N(CH)CH2CH(CH3)O* + H*", "times": "2", "rev-vdW-DF2": [-0.1, 0.62, 8.0, 8.9, 9.6], "r²SCAN+rVV10": [-0.01, 0.6, 8.2, 9.1, 9.7], "optB88-vdW": [0.03, 0.73, 6.9, 8.0, 8.8], "RPBE": [-0.17, 0.72, 6.9, 8.0, 8.8], "bonds_at_the_saddle": "C–H 1.68 Å", "log10_prefactor": 14.4}, {"step": "CH3N(CH)CH2CH(CH3)O* → CH3N(C)CH2CH(CH3)O* + H*", "times": "2", "rev-vdW-DF2": [-0.79, 0.09, 12.9, 12.9, 13.0], "r²SCAN+rVV10": [-0.73, 0.13, 12.6, 12.7, 12.7], "optB88-vdW": [-0.78, 0.13, 12.5, 12.6, 12.7], "RPBE": [-0.72, 0.16, 12.3, 12.4, 12.5], "bonds_at_the_saddle": "C–H 1.43 Å", "log10_prefactor": 13.8}, {"step": "CH3N(C)CH2CH(CH3)O* → CH3N(C)CH2CH(CH2)O* + H*", "times": "2", "rev-vdW-DF2": [0.58, 1.22, 1.3, 3.3, 4.7], "r²SCAN+rVV10": [0.63, 1.24, 1.1, 3.1, 4.6], "optB88-vdW": [0.65, 1.32, 0.3, 2.4, 4.0], "RPBE": [0.82, 1.49, -1.5, 1.0, 2.8], "bonds_at_the_saddle": "C–H 1.60 Å", "log10_prefactor": 14.1}, {"step": "CH3N(C)CH2CH(CH2)O* → CH3N(C)CH2CHCH2* + O*", "times": "2", "rev-vdW-DF2": [-0.7, 0.44, 8.8, 9.6, 10.1], "r²SCAN+rVV10": [-0.61, 7.8, 8.8, 9.5], "optB88-vdW": [-0.65, 0.42, 9.1, 9.8, 10.3], "RPBE": [-0.68, 0.46, 8.7, 9.5, 10.1], "bonds_at_the_saddle": "C–O 1.94 Å", "log10_prefactor": 13.5}, {"step": "CH3N(C)CH2CHCH2* → CH3N(C)CH2CCH2* + H*", "times": "2", "rev-vdW-DF2": [0.1, 0.68, 7.4, 8.5, 9.2], "r²SCAN+rVV10": [0.11, 0.65, 7.7, 8.7, 9.4], "optB88-vdW": [0.2, 0.79, 6.3, 7.5, 8.4], "RPBE": [0.24, 0.82, 6.0, 7.2, 8.1], "bonds_at_the_saddle": "C–H 1.66 Å", "log10_prefactor": 14.4}, {"step": "CH3N(C)CH2CCH2* → CH3N(C)CH2CCH* + H*", "times": "2", "rev-vdW-DF2": [-0.76, 0.2, 11.4, 11.6, 11.8], "r²SCAN+rVV10": [-0.75, 0.2, 11.3, 11.6, 11.8], "optB88-vdW": [-0.68, 0.27, 10.6, 11.0, 11.3], "RPBE": [-0.68, 0.24, 11.0, 11.3, 11.5], "bonds_at_the_saddle": "C–H 1.24 Å", "log10_prefactor": 13.3}, {"step": "CH3N(C)CH2CCH* → CH3N(C)CH2C* + CH*", "times": "2", "rev-vdW-DF2": [0.43, 1.18, 0.9, 3.0, 4.5], "r²SCAN+rVV10": [0.62, 1.27, -0.1, 2.2, 3.8], "optB88-vdW": [0.41, 1.18, 0.9, 3.0, 4.5], "RPBE": [0.41, 1.22, 0.5, 2.6, 4.2], "bonds_at_the_saddle": "C–C 1.94 Å", "log10_prefactor": 13.4}, {"step": "CH3N(C)CH2C* → CH3N(C)CHC* + H*", "times": "2", "rev-vdW-DF2": [-0.02, 0.94, 4.1, 5.6, 6.7], "r²SCAN+rVV10": [-0.06, 0.89, 4.6, 6.0, 7.0], "optB88-vdW": [0.01, 1.0, 3.4, 5.0, 6.2], "RPBE": [0.07, 1.13, 2.0, 3.9, 5.2], "bonds_at_the_saddle": "C–H 1.56 Å", "log10_prefactor": 13.9}, {"step": "CH3N(C)CHC* → CH3NC* + CHC*", "times": "2", "rev-vdW-DF2": [0.0, 1.16, 1.8, 3.9, 5.3], "r²SCAN+rVV10": [-0.07, 1.04, 3.1, 4.9, 6.2], "optB88-vdW": [-0.01, 1.12, 2.2, 4.2, 5.6], "RPBE": [-0.06, 1.3, 0.4, 2.7, 4.3], "bonds_at_the_saddle": "C–N 2.05 Å", "log10_prefactor": 14.1}, {"step": "CH3NC* → CH2NC* + H*", "times": "2", "rev-vdW-DF2": [0.39, 1.15, 0.5, 2.3, 3.6], "r²SCAN+rVV10": [0.45, 1.07, 1.3, 3.0, 4.2], "optB88-vdW": [0.44, 1.26, -0.7, 1.3, 2.8], "RPBE": [0.52, 1.57, -4.0, -1.4, 0.5], "bonds_at_the_saddle": "C–H 1.58 Å", "log10_prefactor": 12.4}, {"step": "CH2NC* → CHNC* + H*", "times": "2", "rev-vdW-DF2": [0.15, 0.7, 5.9, 7.0, 7.7], "r²SCAN+rVV10": [0.01, 0.5, 8.1, 8.7, 9.2], "optB88-vdW": [0.28, 0.85, 4.4, 5.7, 6.6], "RPBE": [0.62, 1.15, 1.2, 3.1, 4.4], "bonds_at_the_saddle": "C–H 1.67 Å", "log10_prefactor": 13.1}, {"step": "CHNC* → CN* + CH*", "times": "2", "rev-vdW-DF2": [-0.69, 0.4, 9.3, 10.0, 10.5], "r²SCAN+rVV10": [-0.89, 0.4, 9.3, 10.0, 10.6], "optB88-vdW": [-0.71, 0.38, 9.5, 10.2, 10.7], "RPBE": [-0.67, 0.38, 9.5, 10.2, 10.7], "bonds_at_the_saddle": "N–C 1.82 Å", "log10_prefactor": 13.5}, {"step": "CHC* → CH* + C*", "times": "2", "rev-vdW-DF2": [0.44, 1.3, -0.6, 1.7, 3.4], "r²SCAN+rVV10": [0.66, 1.51, -2.8, -0.1, 1.8], "optB88-vdW": [0.42, 1.31, -0.7, 1.6, 3.3], "RPBE": [0.5, 1.35, -1.1, 1.3, 3.1], "bonds_at_the_saddle": "C–C 1.96 Å", "log10_prefactor": 13.2}, {"step": "CHC* → C2* + H*", "times": "2", "rev-vdW-DF2": [0.51, 1.3, 1.0, 3.1, 4.7], "r²SCAN+rVV10": [0.42, 1.28, 1.2, 3.3, 4.8], "optB88-vdW": [0.53, 1.35, 0.4, 2.6, 4.2], "RPBE": [0.57, 1.35, 0.4, 2.7, 4.3], "bonds_at_the_saddle": "C–H 1.46 Å", "log10_prefactor": 14.5}, {"step": "CN* + H* → HCN*", "times": "2", "rev-vdW-DF2": [-0.07, 1.0, 3.3, 5.2, 6.5], "r²SCAN+rVV10": [0.06, 1.1, 2.3, 4.3, 5.7], "optB88-vdW": [-0.07, 1.02, 3.1, 5.0, 6.3], "RPBE": [-0.09, 1.0, 3.3, 5.2, 6.5], "bonds_at_the_saddle": "C–H 1.66 Å", "log10_prefactor": 13.9}, {"step": "HCN* → HCN(g)", "times": "2", "rev-vdW-DF2": [1.7, 1.7, -0.9, 2.2, 4.3], "r²SCAN+rVV10": [1.92, 1.92, -3.2, 0.3, 2.7], "optB88-vdW": [1.55, 1.55, 0.7, 3.5, 5.4], "RPBE": [0.83, 0.83, 8.3, 9.8, 10.8], "log10_prefactor": 17.1}, {"step": "CH* + H* → CH2*", "times": "6", "rev-vdW-DF2": [0.38, 0.66, 6.4, 7.7, 8.6], "r²SCAN+rVV10": [0.29, 0.65, 6.6, 7.9, 8.7], "optB88-vdW": [0.36, 0.67, 6.3, 7.6, 8.5], "RPBE": [0.33, 0.65, 6.6, 7.9, 8.7], "bonds_at_the_saddle": "C–H 1.67 Å", "log10_prefactor": 13.6}, {"step": "CH2* + H* → CH3*", "times": "6", "rev-vdW-DF2": [-0.02, 0.63, 6.8, 8.0, 8.9], "r²SCAN+rVV10": [-0.12, 0.62, 6.9, 8.1, 8.9], "optB88-vdW": [-0.07, 0.63, 6.8, 8.0, 8.9], "RPBE": [-0.12, 0.61, 7.0, 8.2, 9.0], "bonds_at_the_saddle": "C–H 1.74 Å", "log10_prefactor": 13.5}, {"step": "CH3* + H* → CH4*", "times": "6", "rev-vdW-DF2": [0.14, 0.92, 4.3, 6.1, 7.4], "r²SCAN+rVV10": [0.25, 1.09, 2.4, 4.6, 6.1], "optB88-vdW": [-0.02, 0.85, 5.0, 6.7, 7.9], "RPBE": [-0.42, 0.72, 6.4, 7.8, 8.9], "bonds_at_the_saddle": "C–H 1.56 Å", "log10_prefactor": 14.1}, {"step": "CH4* → CH4(g)", "times": "6", "rev-vdW-DF2": [0.13, 0.13, 11.5, 11.5, 11.5], "r²SCAN+rVV10": [0.16, 0.16, 11.1, 11.2, 11.3], "optB88-vdW": [0.17, 0.17, 11.0, 11.1, 11.2], "RPBE": [-0.08, 0.0, 13.0, 13.1, 13.0], "log10_prefactor": 12.7}, {"step": "C* + O* → CO*", "times": "2", "rev-vdW-DF2": [-1.17, 1.65, -4.0, -1.0, 1.2], "r²SCAN+rVV10": [-1.05, 1.74, -5.0, -1.8, 0.5], "optB88-vdW": [-1.19, 1.65, -4.0, -1.0, 1.2], "RPBE": [-1.51, 1.6, -3.4, -0.5, 1.6], "bonds_at_the_saddle": "C–O 1.83 Å", "log10_prefactor": 13.6}, {"step": "CO* → CO(g)", "times": "2", "rev-vdW-DF2": [2.01, 2.01, -4.7, -1.1, 1.4], "r²SCAN+rVV10": [2.03, 2.03, -4.9, -1.3, 1.2], "optB88-vdW": [1.93, 1.93, -3.9, -0.4, 2.0], "RPBE": [1.48, 1.48, 1.0, 3.6, 5.4], "log10_prefactor": 16.5}, {"step": "Ni* → Ni(s)", "reaction_energy_eV": {"rev-vdW-DF2": -1.17, "r²SCAN+rVV10": -1.26, "optB88-vdW": -1.11, "RPBE": -1.05}}]}, {"dose": "CH3CH(CH3)OH", "sum": "CH3CH(CH3)OH(g) + 2 C2* → CH3C(CH3)O(g) + 2 CHC*", "steps": [{"step": "CH3CH(CH3)OH(g) → CH3CH(CH3)OH*", "rev-vdW-DF2": [-0.72, 0.0, 5.0, 5.0, 4.9], "r²SCAN+rVV10": [-0.9, 0.0, 5.0, 5.0, 4.9], "optB88-vdW": [-0.81, 0.0, 5.0, 5.0, 4.9], "RPBE": [0.09, 0.09, -0.1, 0.3, 0.6]}, {"step": "CH3CH(CH3)OH* → CH3CH(CH3)O* + H*", "rev-vdW-DF2": [-0.68, 0.85, 5.9, 7.2, 8.1], "r²SCAN+rVV10": [-0.93, 0.76, 6.9, 8.0, 8.8], "optB88-vdW": [-0.66, 0.89, 5.5, 6.8, 7.8], "RPBE": [-0.32, 1.07, 3.6, 5.3, 6.5], "bonds_at_the_saddle": "O–H 1.26 Å", "log10_prefactor": 14.7}, {"step": "CH3CH(CH3)O* → CH3C(CH3)O* + H*", "rev-vdW-DF2": [0.26, 0.86, 5.7, 7.0, 7.9], "r²SCAN+rVV10": [0.39, 0.96, 4.6, 6.1, 7.2], "optB88-vdW": [0.34, 0.96, 4.7, 6.2, 7.2], "RPBE": [0.52, 1.05, 3.7, 5.3, 6.5], "bonds_at_the_saddle": "C–H 1.56 Å", "log10_prefactor": 14.6}, {"step": "CH3C(CH3)O* → CH3C(CH3)O(g)", "rev-vdW-DF2": [0.79, 0.79, 10.3, 11.7, 12.6], "r²SCAN+rVV10": [1.1, 1.1, 7.0, 9.0, 10.3], "optB88-vdW": [0.83, 0.83, 9.9, 11.3, 12.3], "RPBE": [-0.46, 0.0, 13.0, 13.1, 13.1], "log10_prefactor": 18.6}, {"step": "C2* + H* → CHC*", "times": "2", "rev-vdW-DF2": [-0.51, 0.79, 5.5, 6.9, 7.9], "r²SCAN+rVV10": [-0.42, 0.86, 4.7, 6.3, 7.4], "optB88-vdW": [-0.53, 0.82, 5.1, 6.6, 7.6], "RPBE": [-0.57, 0.78, 5.6, 7.0, 7.9], "bonds_at_the_saddle": "C–H 1.46 Å", "log10_prefactor": 13.8}]}]}, "competing_reactions": {"fastest_steps_of_each_reactant_and_ligand": {"Ni(dmap)2*": [{"step": "Ni(dmap)2* → Ni(CH3N(CH3)CH2C(CH3)O)(dmap)* + H*", "rev-vdW-DF2": [-0.42, 0.79, 7.4, 8.6, 9.5], "r²SCAN+rVV10": [-0.34, 1.04, 4.7, 6.4, 7.7], "optB88-vdW": [-0.31, 0.86, 6.6, 8.0, 9.0], "RPBE": [0.09, 0.63, 9.1, 10.0, 10.7], "bonds_at_the_saddle": "C–H 1.68 Å", "log10_prefactor": 15.6}, {"step": "Ni(dmap)2* → Ni(CH3N(CH2)CH2CH(CH3)O)(dmap)* + H*", "values": "as above"}, {"step": "Ni(dmap)2* + H* → Ni(dmap)* + Hdmap*", "note": "Its top is the highest of several saddles.", "rev-vdW-DF2": [0.39, 0.95, 4.1, 5.8, 7.0], "r²SCAN+rVV10": [0.66, 1.14, 2.0, 4.1, 5.5], "optB88-vdW": [0.41, 0.99, 3.7, 5.4, 6.7], "RPBE": [-0.14, 1.03, 3.2, 5.0, 6.3], "bonds_at_the_saddle": "Ni–O 1.96 Å, O–H 1.44 Å", "log10_prefactor": 14.1}, {"step": "Ni(dmap)2* → Ni(dmap)2(g)", "rev-vdW-DF2": [2.28, 2.28, -6.0, -1.9, 1.1], "r²SCAN+rVV10": [2.98, 2.98, -13.4, -7.9, -4.1], "optB88-vdW": [2.53, 2.53, -8.7, -4.0, -0.8], "RPBE": [-0.22, 0.0, 13.0, 13.1, 13.1], "log10_prefactor": 18.2}], "CH3CH(CH3)OH*": [{"step": "CH3CH(CH3)OH* → CH3CH(CH3)OH(g)", "rev-vdW-DF2": [0.72, 0.72, 9.5, 10.7, 11.5], "r²SCAN+rVV10": [0.9, 0.9, 7.6, 9.1, 10.1], "optB88-vdW": [0.81, 0.81, 8.6, 9.9, 10.8], "RPBE": [-0.09, 0.0, 13.0, 13.1, 13.1], "log10_prefactor": 17.0}, {"step": "CH3CH(CH3)OH* → CH3CH(CH3)O* + H*", "values": "as above"}, {"step": "CH3CH(CH3)OH* → CH3C(CH3)OH* + H*", "rev-vdW-DF2": [0.13, 0.91, 5.2, 6.6, 7.6], "r²SCAN+rVV10": [0.15, 1.09, 3.4, 5.1, 6.3], "optB88-vdW": [0.2, 0.99, 4.4, 5.9, 7.0], "RPBE": [0.59, 1.13, 2.9, 4.7, 6.0], "bonds_at_the_saddle": "C–H 1.73 Å", "log10_prefactor": 14.6}], "dmap*": [{"step": "dmap* → CH3N(CH3)CH2C(CH3)O* + H*", "rev-vdW-DF2": [0.16, 0.87, 5.5, 6.9, 7.9], "r²SCAN+rVV10": [0.29, 1.0, 4.2, 5.8, 7.0], "optB88-vdW": [0.25, 0.97, 4.5, 6.1, 7.2], "RPBE": [0.39, 1.01, 4.1, 5.7, 6.8], "bonds_at_the_saddle": "C–H 1.50 Å", "log10_prefactor": 14.6}, {"step": "dmap* → CH3N(CH2)CH2CH(CH3)O* + H*", "values": "as above"}]}, "the_precursor_alone": {"about": "One dose and purge of the precursor on the clean face at 400 °C, in rev-vdW-DF2's simulation.", "gases_given_off_less_taken_up_per_nm2": {"CH3N(CH3)CH2C(CH3)O(g)": 92, "H2(g)": 63, "Ni(dmap)2(g)": -48, "HCN(g)": 3.1, "CO(g)": 2.8, "CO2(g)": 0.14, "C2H2(g)": 0.03}, "left_on_each_nm2": {"C2*": 4.7, "C*": 0.093}, "one_of_its_routes": "Ni(dmap)2(g) → Ni(s) + 2 CH3N(CH3)CH2C(CH3)O(g) + H2(g)", "steps": [{"step": "Ni(dmap)2(g) → Ni(dmap)2*", "values": "as above"}, {"step": "Ni(dmap)2* → Ni(CH3N(CH3)CH2C(CH3)O)(dmap)* + H*", "values": "as above"}, {"step": "Ni(CH3N(CH3)CH2C(CH3)O)(dmap)* → Ni(dmap)* + CH3N(CH3)CH2C(CH3)O*", "note": "Its lowest proposed path had no saddle. Any further barrier is the height of a pose on that path over the lowest one.", "rev-vdW-DF2": [0.13, 0.61, 7.5, 8.7, 9.6], "r²SCAN+rVV10": [0.05, 0.53, 8.3, 9.4, 10.2], "optB88-vdW": [0.16, 0.57, 7.9, 9.0, 9.9], "RPBE": [-0.26, 0.49, 8.8, 9.8, 10.5], "log10_prefactor": 14.1}, {"step": "Ni(dmap)* → Ni(CH3N(CH3)CH2C(CH3)O)* + H*", "rev-vdW-DF2": [0.11, 0.9, 5.8, 7.2, 8.2], "r²SCAN+rVV10": [0.34, 1.04, 4.4, 6.0, 7.2], "optB88-vdW": [0.17, 0.95, 5.3, 6.8, 7.8], "RPBE": [0.05, 0.99, 4.9, 6.4, 7.5], "bonds_at_the_saddle": "C–H 1.62 Å", "log10_prefactor": 15.1}, {"step": "Ni(CH3N(CH3)CH2C(CH3)O)* → Ni* + CH3N(CH3)CH2C(CH3)O*", "rev-vdW-DF2": [0.37, 0.68, 3.7, 4.9, 5.8], "r²SCAN+rVV10": [0.16, 0.35, 7.2, 7.8, 8.2], "optB88-vdW": [0.4, 0.71, 3.4, 4.7, 5.6], "RPBE": [1.12, 1.53, -5.4, -2.6, -0.6], "bonds_at_the_saddle": "Ni–O 2.56 Å", "log10_prefactor": 10.9}, {"step": "CH3N(CH3)CH2C(CH3)O* → CH3N(CH3)CH2C(CH3)O(g)", "times": "2", "rev-vdW-DF2": [1.6, 1.6, 3.7, 6.5, 8.5], "r²SCAN+rVV10": [2.11, 2.11, -1.7, 2.1, 4.8], "optB88-vdW": [1.68, 1.68, 2.9, 5.9, 7.9], "RPBE": [-0.38, 0.0, 13.0, 13.1, 13.1], "log10_prefactor": 20.6}, {"step": "2 H* → H2*, with no saddle by assumption", "note": "Many starts of H2* fell apart as they relaxed on the learned potential PET-MAD, so the simulation lets it split and rejoin with no saddle, beside any path that has one. DFT didn't test that.", "reaction_energy_eV": {"rev-vdW-DF2": 0.82, "r²SCAN+rVV10": 0.85, "optB88-vdW": 0.79, "RPBE": 0.76}}, {"step": "H2* → H2(g)", "rev-vdW-DF2": [0.26, 0.26, 11.8, 12.2, 12.4], "r²SCAN+rVV10": [0.35, 0.35, 10.9, 11.4, 11.7], "optB88-vdW": [0.2, 0.2, 12.5, 12.7, 12.9], "RPBE": [0.0, 0.0, 13.0, 13.1, 13.1], "log10_prefactor": 14.4}, {"step": "Ni* → Ni(s)", "values": "as above"}]}, "by_thermodynamics": {"about": "Each reactant's most favourable overall reaction by itself or with the film, whatever its rate, among the calculated solids and this network's gases, by rev-vdW-DF2's free energy at 300 °C.", "Ni(dmap)2": {"reaction": "Ni(dmap)2(g) → Ni(s) + 3 C(s) + CO2(g) + N2(g) + 6 CH4(g)", "electronic energy, and free energy at 200, 300 and 400 °C with each gas at 1 bar, in eV": {"rev-vdW-DF2": [-3.19, -8.85, -9.89, -10.92], "r²SCAN+rVV10": [-3.03, -8.68, -9.73, -10.75], "optB88-vdW": [-3.25, -8.9, -9.94, -10.97], "RPBE": [-5.11, -10.76, -11.8, -12.83]}, "agreement": "The functionals agree on the sign at 300 °C, where they differ by up to 2.07 eV, or 20% of its mean size."}, "CH3CH(CH3)OH": {"reaction": "CH3CH(CH3)OH(g) → 1/2 C(s) + 1/2 CO2(g) + 2 CH4(g)", "electronic energy, and free energy at 200, 300 and 400 °C with each gas at 1 bar, in eV": {"rev-vdW-DF2": [-0.65, -1.7, -1.89, -2.07], "r²SCAN+rVV10": [-0.63, -1.68, -1.87, -2.05], "optB88-vdW": [-0.7, -1.75, -1.94, -2.12], "RPBE": [-0.94, -1.99, -2.18, -2.36]}, "agreement": "The functionals agree on the sign at 300 °C, where they differ by up to 0.31 eV, or 16% of its mean size."}}, "decomposition_in_the_gas": {"method": "Single points in Gaussian bases in our DFT code, on PBE0-D3(BJ) structures, for the single steps that a search with the learned potential OrbMol-v2 found likeliest. Saddles have transition-state theory's rates, and bonds that break without one a ceiling, from rejoining at every collision. The rates are for 10 Pa of the vapour in 100 Pa of N2, and are forward ones alone, so less is lost where the products rejoin. Surfaces, chains and routes of several steps aren't counted, and can be far faster. Against 5 measured rates of silanes' and aluminium alkyls' eliminations at high pressure, the rates were off by a mean factor of 18.1 in ωB97M-V, 19.8 in PBE0-D3(BJ) and 86.0 in r²SCAN-D4. As free-energy barriers, in ωB97M-V, 8 differences between them of over 0.2 eV (0.68 on average) were 29% off, and 100% had the right sign. So ωB97M-V missed our pass mark (tenfold, with differences under 50% off and 85% right in sign). No transition metal's rate was checked, nor the slowing at low pressure. These rates aren't in the simulation.", "Ni(dmap)2": {"fastest_at_400_°C": "Ni(dmap)2 → NiH(dmap) + CH3N(CH3)CH2C(CH3)O", "doubts": ["Some of these results are doubtful; see the notes after them."], "log10 of the calculated channels' forward rate per second at 200, 300 and 400 °C": {"ωB97M-V": [-4.7, -1.4, 0.9], "PBE0-D3(BJ)": [-3.3, -0.3, 1.9], "r²SCAN-D4": [-3.3, 0.2, 2.5], "ωB97M(2)": [-8.7, -3.2, 0.1], "CCSD(T)": [-6.8, -1.6, 0.8]}, "notes_on_the_results": {"doubts": ["The total lacks Ni(dmap)2 → Ni(dmap)(CH3) + CH3N(CH3)CH2CHO, which has no rate but may be faster.", "The fastest channel, Ni(dmap)2 → NiH(dmap) + CH3N(CH3)CH2C(CH3)O, needs a change of spin, so its real rate may be lower by many powers of ten.", "ωB97M-V's energy of Ni(dmap)2 → NiH(dmap) + CH3N(CH3)CH2C(CH3)O is 44 kJ/mol below CCSD(T)'s 293 (both electronic), so the main value is unsure.", "The energy of Ni(dmap)2 → NiH(dmap) + CH3N(CH3)CH2C(CH3)O by ωB97M(2) lies 49 kJ/mol outside the other functionals' 243 to 262 (all electronic). Either side may be wrong."]}}, "CH3CH(CH3)OH": {"fastest_at_400_°C": "CH3CH(CH3)OH → CH3CHCH2 + H2O", "log10 of the calculated channels' forward rate per second at 200, 300 and 400 °C": {"ωB97M-V": [-16.1, -10.9, -7.3], "PBE0-D3(BJ)": [-15.7, -10.5, -6.9], "r²SCAN-D4": [-14.0, -9.2, -5.6], "ωB97M(2)": [-16.6, -11.3, -7.6], "CCSD(T)": [-16.9, -11.6, -7.8]}}}}, "simulated_growth": {"about": "Simulated every 25 °C. Growth is the metal's atoms a nm² in the last cycle, and counts from 0.15. It's unlimited, as in chemical vapour deposition, if it's over 30 or if a dose of the precursor by itself still deposits over a quarter as much after 200 to 1,900 s of it, on the shared steps, which lack any traps or routes that this cycle's add. That deposit may then still be changing, by tenfold or more. What one reactant deposits otherwise is named at about that share, and etching is a net loss of the metal. Such rates assume an endless supply of gas. Self-limited growth needn't be saturated, since the cycle may clear the residues that stop a reactant by itself. A window is where growth is self-limited, the metal's share of the deposit is within 9 at.% of the film's, the precursor doesn't go on depositing with its residues, and no foreign solid is named. One is named only if it's favoured at the end of every dose (in unlimited growth, of the precursor's), among the elements and the incomplete set of compounds, nearly all binary, that were calculated. The face also has to hold over one atom a nm² of each of its foreign elements, even if only in whole ligands, so a solid may be favoured within a window too. Of several, the one that gains most for each of its atoms is named, though another may be more stable. All four functionals put every checked deposition from a halide, a carbonyl or RuO4 too far uphill, by about half of its enthalpy's mean size, so a lack of growth, or etching, may be false even where they agree.", "doubt": "With no Hubbard U, rev-vdW-DF2 forms NiO from its elements with a static energy of -1.50 eV, 40% less in size than r²SCAN+rVV10's -2.51, so it may miss an oxide. The precursor's carbon has no sink in the model's main runs, so any that stays shuts the face, and limits the growth by assumption. A lack of deposition by the precursor alone, or a window's upper end, is therefore no sign that it's stable. In the other limit, if its carbon can also become graphite with no barrier, which may be too easy, the precursor alone first goes on depositing at 150 °C in rev-vdW-DF2. Only bare C atoms and chains become graphite, so any other fragments can jam the face, and delay that by over 100 K. ", "rev-vdW-DF2": {"outcomes": {"50 to 150 °C": "no growth of Ni, with solid C favoured", "175 to 400 °C": "no growth of Ni, with solid C favoured; the precursor by itself deposits more if its residues can form Ni3C (which is unstable to its elements at 300 °C, and so stands for an impure film)", "425 to 650 °C": "unlimited growth, with solid C favoured; the precursor by itself deposits more if its residues can form Ni3C (which is unstable to its elements at 300 °C, and so stands for an impure film)"}, "°C": [100, 150, 200, 250, 300, 350, 400], "Ni in a cycle": [0, 0, 0, 0.02, 0.12, 0.054, 0.14], "Ni from the precursor alone, with no sink for its carbon": [0, 0, 0, 0.0098, 0.024, 0.048, 0.12], "the same if its residues can form solids": [0, 0, 0.37, 0.51, 0.67, 0.75, 0.88], "Ni from the precursor alone, if its residues can form solids, and its carbon graphite, with no barrier": [0, 0.19, 0.34, 0.46, 0.6, 0.7, 0.84], "still_changing_in_the_last_cycle": "75 and 300 to 325 °C", "earlier_cycles_that_did_grow_where_the_last_doesn't,_if_ten_or_more": {"75 °C": 59, "100 °C": 14, "300 °C": 72, "325 °C": 43, "350 °C": 18}, "C left in broken ligands by its first dose": [11, 11, 11, 9.6, 7.8, 8.6, 9.5], "at_400_°C_where_the_cycles_give_no_growth": {"left_on_each_nm2": {"C2*": 4.7, "C*": 0.093}, "most_limiting_step": "Ni(dmap)2* → Ni(CH3N(CH3)CH2C(CH3)O)(dmap)* + H*, in the dose and purge of Ni(dmap)2. Its barrier on the bare face is 0.79 eV. Made ten times faster both ways, it raises the growth a few cycles later from 0.14 to 2.1, the most of 13 tried that pile up no residue. Over the last 20 of 200 more cycles the mean growth is 2.1 with that haste, and 0.14 without."}}, "r²SCAN+rVV10": {"outcomes": {"50 to 650 °C": "no growth of Ni, with solid C favoured"}, "°C": [100, 150, 200, 250, 300, 350, 400], "Ni in a cycle": [0, 0, 0, 0, 0, 0.011, 0.0053], "Ni from the precursor alone, with no sink for its carbon": [0, 0, 0, 0, 0, 0, 0], "Ni from the precursor alone, if its residues can form solids, and its carbon graphite, with no barrier": [0.021, 0.028, 1.9, 11, 120, 1100, 7400], "C left in broken ligands by its first dose": [11, 12, 11, 9.3, 9.0, 9.1, 9.5], "at_400_°C_where_the_cycles_give_no_growth": {"left_on_each_nm2": {"C2*": 4.7}, "most_limiting_step": "C2H2* → C2H2(g), in the dose and purge of CH3CH(CH3)OH. Its barrier on the bare face is 2.99 eV. Made ten times faster both ways, it raises the growth a few cycles later from 0.0053 to 0.035, the most of 33 tried that pile up no residue. Over the last 20 of 200 more cycles the mean growth is 0.04 with that haste, and 0.0053 without."}}, "optB88-vdW": {"outcomes": {"50 to 75 °C": "no growth of Ni, with solid C favoured", "100 °C": "self-limited growth, with solid C favoured", "125 to 150 °C": "no growth of Ni, with solid C favoured", "175 to 225 °C": "no growth of Ni, with solid C favoured; the precursor by itself deposits more if its residues can form Ni3C (which is unstable to its elements at 300 °C, and so stands for an impure film)", "250 to 325 °C": "unlimited growth, with solid C favoured; the precursor by itself deposits more if its residues can form Ni3C (which is unstable to its elements at 300 °C, and so stands for an impure film)", "350 to 650 °C": "unlimited growth, with solid C favoured"}, "°C": [100, 150, 200, 250, 300, 350, 400], "Ni in a cycle": [0.2, 0, 0, 0.21, 0.78, 4.0, 11], "Ni from the precursor alone, with no sink for its carbon": [0.024, 0, 0.021, 0.27, 0.66, 3.6, 12], "the same if its residues can form solids": [0.024, 0, 0.84, 2.0, 3.5, 4.1, 4.4], "Ni from the precursor alone, if its residues can form solids, and its carbon graphite, with no barrier": [0.024, 0.25, 0.8, 1.8, 2.9, 3.6, 4.0], "still_changing_in_the_last_cycle": "100 and 300 °C", "earlier_cycles_that_did_grow_where_the_last_doesn't,_if_ten_or_more": {"125 °C": 28}, "C left in broken ligands by its first dose": [11, 11, 11, 10, 7.4, 8.9, 9.4], "at_75_°C_where_the_cycles_give_no_growth": {"left_on_each_nm2": {"CH3N(C)CH2CH(CH3)O*": 2.1, "O*": 0.34, "CH3N(C)CH2CCH*": 0.34}, "most_limiting_step": "Ni(dmap)2* → Ni(CH3N(CH3)CH2C(CH3)O)(dmap)* + H*, in the dose and purge of Ni(dmap)2. Its barrier on the bare face is 0.86 eV. Made ten times faster both ways, it raises the growth a few cycles later from 0.074 to 0.32, the most of 10 tried that pile up no residue. Over the last 20 of 200 more cycles the mean growth is 0.28 with that haste, and 0.063 without."}}, "RPBE": {"outcomes": {"50 to 650 °C": "no growth of Ni"}, "°C": [100, 150, 200, 250, 300, 350, 400], "Ni in a cycle": [0, 0, 0, 0, 0, 0, 0], "Ni from the precursor alone, with no sink for its carbon": [0, 0, 0, 0, 0, 0, 0], "Ni from the precursor alone, if its residues can form solids, and its carbon graphite, with no barrier": [0, 0, 0, 0, 0, 0, 0], "C left in broken ligands by its first dose": [0, 0, 0, 0, 0, 0, 0], "at_400_°C_where_the_cycles_give_no_growth": {"left_on_each_nm2": {}, "most_limiting_step": "Ni(dmap)2* → Ni(CH3N(CH3)CH2C(CH3)O)(dmap)* + H*, in the dose and purge of Ni(dmap)2. Its barrier on the bare face is 0.63 eV. Made ten times faster both ways, it raises the growth a few cycles later from 0.0001 to 0.00099, the most of 15 tried that pile up no residue. Over the last 20 of 200 more cycles the mean growth is 0.00099 with that haste, and 0.0001 without."}}, "rev-vdW-DF2, if every adsorbate crowds every other": {"50 to 175 °C": "no growth of Ni, with solid C favoured", "200 to 325 °C": "no growth of Ni, with solid C favoured; the precursor by itself deposits more if its residues can form Ni3C (which is unstable to its elements at 300 °C, and so stands for an impure film)", "350 to 650 °C": "unlimited growth, with solid C favoured; the precursor by itself deposits more if its residues can form Ni3C (which is unstable to its elements at 300 °C, and so stands for an impure film)"}}, "one_simulated_cycle": {"about": "Cycle 16 of rev-vdW-DF2's simulation at 400 °C, on each nm². Only the largest amounts are given.", "doses": [{"dose": "Ni(dmap)2", "gases_given_off_less_taken_up": {"CH3N(CH3)CH2C(CH3)O(g)": 0.29, "H2(g)": 0.16, "Ni(dmap)2(g)": -0.14, "C2H2(g)": 0.005}, "left_after_its_purge": {"C2*": 4.7, "C*": 0.093}}, {"dose": "CH3CH(CH3)OH", "gases_given_off_less_taken_up": {"H2(g)": 0.044, "CH3CH(CH3)OH(g)": -0.042, "CH3C(CH3)O(g)": 0.036, "CH3C(CH2)OH(g)": 0.0055}, "left_after_its_purge": {"C2*": 4.7, "C*": 0.093}}]}, "simulated_window_up_to_400_°C": {"rev-vdW-DF2": "none", "r²SCAN+rVV10": "none", "optB88-vdW": "none", "RPBE": "none", "agreement": "No functional has one.", "rev-vdW-DF2, if every adsorbate crowds every other": "none", "self-limited growth, without the window's other conditions": {"rev-vdW-DF2": "none", "r²SCAN+rVV10": "none", "optB88-vdW": "100 °C", "RPBE": "none"}}}